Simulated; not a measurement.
{"formula": "LiTl3Te2Se6", "space_group": "C2/m", "property": "spin–orbit splittings at the band edges", "method": {"name": "r²SCAN with spin–orbit coupling", "program": "dft", "known_error": "In our tests on 11 semiconductors with no atom heavier than tellurium, r²SCAN's split-off energies were typically 5% under the measured ones (in Carrier and Wei, arXiv:cond-mat/0403409), while its gaps are usually too narrow, and its spin splittings have had only one test against measurement (Sakano et al., arXiv:1205.3005)."}, "notes": ["The bands, and so the gap, were made self-consistent with spin–orbit coupling, with no atom moved.", "The crystal has an inversion, which with time reversal keeps every level twofold, so no band's spins are split.", "Coordinates of k are in the reciprocal axes of the conventional cell.", "The remaining notes are on the crystal's structure and ground state.", "The ground state's two gaps alone don't show whether spin–orbit coupling has inverted the bands.", "With spin–orbit coupling a gap in r²SCAN+rVV10 is usually too narrow, unless the bands are inverted, so it needn't be nearer the real one than the gap without."], "caution": "Some of these results are doubtful; see the notes after them.", "structure": {"cell": {"a": 7.08, "b": 12.218, "c": 7.776, "beta": 107.12}, "sites": [["Li", "2a", 0, 0, 0], ["Tl", "2d", 0, 0.5, 0.5], ["Tl", "4h", 0, 0.1629, 0.5], ["Te", "4g", 0, 0.3345, 0], ["Se", "4i", 0.2646, 0, 0.8002], ["Se", "8j", 0.2386, 0.1671, 0.2141]], "relaxed_in": "r²SCAN+rVV10", "starting_structure": "a calculated one from the Alexandria database"}, "values": {"r²SCAN_gap_without_the_coupling_eV": 0.25, "r²SCAN_gap_with_the_coupling_eV": 0.08, "valence_top_at": "Γ", "conduction_bottom_at": "zone-boundary point k = (0, 1, 0)", "valence_spin_splitting_meV": 0, "valence_spin_splitting_coefficient_α_eV_Å": 0, "conduction_spin_splitting_meV": 0, "conduction_spin_splitting_coefficient_α_eV_Å": 0}, "ground_state": {"method": "r²SCAN+rVV10", "program": "dft", "energy_above_hull_meV_per_atom": 3, "magnetic_order": "none"}, "notes_on_the_results": {"notes": ["In so narrow a gap the coupling may have inverted the bands, which this calculation doesn't check.", "Without the coupling, neither edge is a threefold level that lies clear of the other bands, so no split-off energy is given.", "The remaining notes are on the crystal's structure and ground state.", "In r²SCAN+rVV10, a gap as narrow as this crystal's is often half the real one, or less."]}, "run_times": {"this_property": ["r²SCAN single point, 2 runs (12 atoms): 8 s (30 k-points) and 13 s (135 k-points) on 4 vCPUs (AMD EPYC).", "r²SCAN single point with band energies (12 atoms, 84 k-points, bands at 135 k-points): 23 s on 16 vCPUs (Intel Xeon).", "r²SCAN single point with band energies, 2 runs (12 atoms, 84 k-points): 8 s (bands at 10 k-points) and 11 s (bands at 27 k-points) on 4 vCPUs (AMD EPYC).", "r²SCAN+SOC single point with band energies (12 atoms, 48 k-points, with a search for the band edges over many further k-points): 26 s on 16 vCPUs (Intel Xeon).", "Together these used 16 vCPU-minutes."]}}